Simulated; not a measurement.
{"formula": "KTlF4", "space_group": "P3_1", "property": "band gap", "method": {"name": "HSE06, without phonons or spin–orbit coupling, but for the values that name the coupling", "program": "dft"}, "notes": ["The change that spin–orbit coupling makes to the gap is from HSE06 made self-consistent with it."], "structure": {"cell": {"a": 8.067, "c": 10.193}, "sites": [["K", "3a", 0.0103, 0.1774, 0], ["K", "3a", 0.4999, 0.1488, 0.9761], ["Tl", "3a", 0.1533, 0.494, 0.6491], ["Tl", "3a", 0.3414, 0.3097, 0.319], ["F", "3a", 0.005, 0.6138, 0.7615], ["F", "3a", 0.0547, 0.1909, 0.2593], ["F", "3a", 0.077, 0.7316, 0.1989], ["F", "3a", 0.1296, 0.639, 0.4607], ["F", "3a", 0.2176, 0.0122, 0.4141], ["F", "3a", 0.2111, 0.6016, 0.9804], ["F", "3a", 0.4635, 0.1418, 0.2284], ["F", "3a", 0.5351, 0.1602, 0.7224]], "relaxed_in": "r²SCAN", "starting_structure": "a calculated one from the Materials Project"}, "values": {"band_gap_eV": 4.36, "gap_type": "indirect", "valence_top_at": "M", "conduction_bottom_at": "Γ", "least_direct_gap_eV": 4.4, "least_direct_gap_at": "Γ", "band_gap_with_spin_orbit_eV": 4.34, "least_direct_gap_with_spin_orbit_eV": 4.38}, "ground_state": {"method": "r²SCAN", "program": "dft", "energy_above_hull_meV_per_atom": 0, "band_gap_eV": 3.15, "band_gap_with_spin_orbit_eV": 3.14, "magnetic_order": "none"}, "notes_on_the_results": {"on_the_method": {"known_error": "In our tests on ten ionic halides to which it gave 4 to 6 eV, HSE06 was 1.1 to 2.6 eV narrower than the measured band gap."}}, "run_times": {"this_property": ["HSE06 single point with band energies, 2 runs (36 atoms): 59 s (12 k-points, bands at 2 k-points) and 60 s (9 k-points, bands at 1 k-point) on 16 vCPUs.", "HSE06+SOC single point with band energies (36 atoms, 9 k-points, bands at 1 k-point): 2.7 min on 32 vCPUs (AMD EPYC).", "Together these used 2.0 vCPU-hours."]}}